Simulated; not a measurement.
{"formula": "Ba8Au2P", "space_group": "C2/m", "property": "Bader charges", "method": {"name": "r²SCAN, with Bader's analysis of the density", "program": "our DFT code", "known_error": "In our tests on over 100 crystals, our DFT code's and VASP's mean charges of an element differed by 0.01 e in the median, and by about 0.3 e at most, in perchlorates, where our DFT code's match a calculation with all the electrons."}, "notes": ["Sites are numbered by element in the order of the structure's list, and are given only where an element's atoms differ by 0.05 e or more.", "A Bader charge is not an oxidation state: in a salt it's usually smaller, and in an alloy it also counts how the atoms share the space.", "Our own script averages the atoms' charges, and gives any maximum of the density on a bond between two like atoms of a non-metal or metalloid to those atoms.", "Electrons between the atoms, as in an electride, count as an atom's unless the density has a maximum there.", "The values leave out spin–orbit coupling."], "caution": "The crystal's structure or ground state is in some doubt; see the notes after the results.", "values": {"mean_charges_e": {"Ba": 0.74, "Au": -1.96, "P": -2.0}, "charges_of_unlike_sites_e": {"Ba1": 0.67, "Ba2": 0.52, "Ba3": 0.88}, "mean_basin_volumes_Å3": {"Ba": 49.4, "Au": 56.9, "P": 44.4}}, "structure": {"cell": {"a": 13.951, "b": 10.352, "c": 8.027, "beta": 107.23}, "sites": [["Ba", "4i", 0.1428, 0, 0.7666], ["Ba", "4i", 0.4287, 0, 0.2441], ["Ba", "8j", 0.1402, 0.2035, 0.2565], ["Au", "4i", 0.312, 0, 0.5387], ["P", "2a", 0, 0, 0]], "relaxed_in": "r²SCAN", "starting_structure": "a calculated one from the Alexandria database"}, "ground_state": {"method": "r²SCAN", "program": "our DFT code", "energy_above_hull_meV_per_atom": 54, "magnetic_order": "ferromagnetic", "kind_of_order_is_decided_in_this_method": false}, "notes_on_the_results": {"notes": ["The remaining notes are on the crystal's structure and ground state.", "The magnetic order is undecided, since the lowest states are too close to rank with confidence. DFT often gives a metal weak moments that the real one lacks, so this one's may not be real."]}, "run_times": {"this_property": ["Our DFT code, r²SCAN single point with Bader charges (11 atoms, 175 k-points, spin-polarised): 13 min on 16 vCPUs (AMD EPYC)."]}}